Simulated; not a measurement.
{"formula": "YZn4Ga2", "space_group": "Cmmm", "property": "orbital make-up of the electronic states", "method": {"name": "r²SCAN, with Löwdin's projections of the states", "program": "our DFT code", "known_error": "In our tests on 61 crystals, our DFT code and VASP agreed within 0.05 eV on a centre and 1 point on a share nine times in ten, but another choice of orbitals often changes a share by 10 to 60% of itself, and typically moves a centre by 0.1 eV, or by 0.3 for an early metal's d and 0.7 for a metal's p."}, "notes": ["Our DFT code projects the states on free atoms' orbitals, made orthogonal by Löwdin's method, and our own script averages over energy, so counts and shares are approximate.", "A shell's centre is the mean energy of the middle 80% of its filled states, over all its element's atoms, and its marks are the means around their 10% and 90% points. Its count includes its share of the bonds, so a formally empty shell has one too.", "In our tests against measurement (in arXiv:1505.05245 and arXiv:2007.11150), r²SCAN put the d states of Zn and Cd 1.6 to 3.2 eV too high.", "Energies are from the Fermi level, and states are counted down to −17 eV. A shell may have gaps between its marks, so its centre is a mean and needn't be a level. Weight in a distant band can pull a mark far out, and the centre too.", "Densities of states are of both spins, and are converged to about 5%, except beside narrow peaks and in dips. Those at the Fermi level are averaged over about 0.1 eV, so beside a steep edge they take in its tail.", "The rest of the states lies in shells that aren't named, such as most elements' outer s, or in no orbital, as between the atoms. Most metals' empty p shells aren't projected on, so their neighbours' counts and shares take in part of that weight.", "The d shell of Y is wide enough to take in part of the neighbours' states, so its weight in the filled states and at the Fermi level can be too high."], "values": {"filled_shells": {"Y 4d": {"electrons_per_atom": 2.3, "centre_eV": -2.55, "lower_mark_eV": -7.4, "upper_mark_eV": -0.4}, "Zn 3d": {"electrons_per_atom": 10.0, "centre_eV": -7.93, "lower_mark_eV": -8.5, "upper_mark_eV": -7.5}, "Ga 4s": {"electrons_per_atom": 1.3, "centre_eV": -7.3, "lower_mark_eV": -9.9, "upper_mark_eV": -2.4}, "Ga 4p": {"electrons_per_atom": 3.0, "centre_eV": -3.45, "lower_mark_eV": -7.8, "upper_mark_eV": -0.9}}, "states_at_the_fermi_level_per_eV_per_atom": 0.27, "mean_states_per_eV_per_atom_in_ranges_from_the_fermi_level": {"−1.5 to 0 eV": 0.31, "−0.3 to 0 eV": 0.27, "0 to 0.3 eV": 0.28, "0 to 1.5 eV": 0.28}, "shares_at_the_fermi_level_percent": {"Y 4d": 31, "Ga 4p": 30, "Ga 4s": 7, "Zn 3d": 2, "the rest": 30}, "states_at_the_fermi_level_per_eV_per_atom_of_its_element": {"Y 4d": 0.59, "Zn 3d": 0.01, "Ga 4s": 0.065, "Ga 4p": 0.29}}, "structure": {"cell": {"a": 4.058, "b": 14.503, "c": 4.017}, "sites": [["Y", "2a", 0, 0, 0], ["Zn", "4i", 0, 0.3093, 0], ["Zn", "4j", 0, 0.1861, 0.5], ["Ga", "4j", 0, 0.4161, 0.5]], "relaxed_in": "r²SCAN", "starting_structure": "a calculated one from the Alexandria database"}, "ground_state": {"method": "r²SCAN", "program": "our DFT code", "energy_above_hull_meV_per_atom": 46, "magnetic_order": "none"}, "notes_on_the_results": {"notes": ["Within 1.5 eV of the Fermi level the density of states, per eV and atom and averaged over about 0.1 eV, is highest (0.51) at the upper end of that range. Within 1.5 eV of the Fermi level it is lowest (0.20) at +0.90 eV."]}, "run_times": {"this_property": ["Our DFT code, r²SCAN single point with density of states (7 atoms, 9×9×9 k-mesh, 4,624-point k-mesh for the density of states): 26 s on 16 vCPUs (AMD EPYC)."]}}